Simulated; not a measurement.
{"formula": "Mn2S3", "space_group": "C2/m", "property": "relaxed structure and formation energy", "method": {"name": "r²SCAN", "program": "dft", "known_error": "On magnetic metals in our tests, it missed measured formation enthalpies by 0.08 eV per atom and volumes by 2% on average. Its competing phases and elements may have used any of our builds. Put on one zero, their energies agreed within 0.13 meV per atom in nine of ten, but about one magnetic run in fifty ended in another state."}, "notes": ["A learned potential took the relaxation's first steps, and DFT finished it. No distortion of lower symmetry was looked for, except any that an order of spins or orbitals brings, so the crystal may be unstable against one.", "The hull is built from a list of measured and predicted phases of these elements, in the same method. Most of those were relaxed by a learned potential and then loosely by DFT, which in a few left the potential's cell as it was.", "In our tests the cohesive energies of 22 transition metals missed by 0.4 eV per atom on average, and a compound carries its elements' errors in proportion.", "The states at the Fermi level are averaged over about 0.1 eV.", "A label such as Mn1 counts that element's sites, in the structure's order.", "The formation energy is relative to antiferromagnetic δ-Mn (lower in r²SCAN than its usual form) and orthorhombic S₈.", "Without a U, r²SCAN can turn an insulating sulfide or selenide with moments into a metal, as r²SCAN did GaV₄S₈ in our tests, though most such metals had no gap in HSE06 either.", "r²SCAN can give a metal moments that are too large, or that the real one lacks, and can choose the wrong order.", "r²SCAN's large moments on Mn made several metals' volumes over 5% too large in our tests."], "caution": "Some of these results are doubtful; see the notes after them.", "structure": {"cell": {"a": 6.095, "b": 10.513, "c": 6.179, "beta": 109.87}, "sites": [["Mn", "2a", 0, 0, 0], ["Mn", "2d", 0, 0.5, 0.5], ["Mn", "4g", 0, 0.3388, 0], ["S", "4i", 0.2643, 0, 0.7467], ["S", "8j", 0.248, 0.1604, 0.2244]], "relaxed_in": "r²SCAN", "before_relaxation": {"source": "a calculated one from the Alexandria database", "space_group": "C2/m", "cell": {"a": 5.976, "b": 10.213, "c": 6.155, "beta": 109.65}, "sites": [["Mn", "2a", 0, 0, 0], ["Mn", "2d", 0, 0.5, 0.5], ["Mn", "4g", 0, 0.3353, 0], ["S", "4i", 0.2671, 0, 0.7556], ["S", "8j", 0.2488, 0.1641, 0.2255]]}}, "values": {"formation_energy_eV_per_atom": -0.897, "energy_above_hull_meV_per_atom": 20, "cohesive_energy_eV_per_atom": 3.96, "band_gap_eV": 0.0, "states_at_fermi_level_per_eV_per_atom": 0.26, "unenhanced_sommerfeld_coefficient_mJ_per_K2_per_mol_of_atoms": 0.62, "density_g_per_cm3": 3.68, "volume_Å3_per_atom": 18.62, "magnetic_order": "ferromagnetic", "kind_of_order_is_decided_in_this_method": false, "net_moment_μB_per_formula_unit": 8.0, "dimensions_of_bonding": 3, "is_polar": false, "nearest_neighbours_Å": {"Mn–S": 2.37}, "neighbours": {"Mn1": "6 S (4 at 2.37 and 2 at 2.60 Å) [MnS₆ octahedron]", "Mn2": "6 S (2 at 2.42 and 4 at 2.51 Å) [MnS₆ octahedron, angles 84 to 96°]", "Mn3": "6 S (2 at 2.39, 2 at 2.42 and 2 at 2.51 Å) [MnS₆ octahedron, angles 83 to 94°]", "S1": "4 Mn (3 at 2.42 and 1 at 2.60 Å)", "S2": "4 Mn (1 at 2.37, 1 at 2.39 and 2 at 2.51 Å)"}, "shortest_distances_of_other_pairs_Å": {"Mn–Mn": 3.39}, "lowest_mixture_of_other_formulas": [{"formula": "MnS2", "space_group": "P-3m1", "share_of_atoms": 0.6, "formation_energy_eV_per_atom": -0.782, "structure_is_by_analogy": true}, {"formula": "MnS", "space_group": "F-43m", "share_of_atoms": 0.4, "formation_energy_eV_per_atom": -1.12, "structure_is_from": "the Materials Project"}], "energy_above_that_mixture_meV_per_atom": 20}, "notes_on_the_results": {"notes": ["Through their 6 S, Mn1 and Mn3 each share edges with 8 Mn, and corners with 2 Mn (Mn–S–Mn 172 to 178°). Through its 6 S, Mn2 shares edges with 6 Mn, and corners with 6 Mn (Mn–S–Mn 172 to 178°).", "The MnS in the mixture lies 45 meV per atom below its usual form, which is in space group Fm-3m (COD 9008675).", "Another structure of this formula, one built by analogy with a form of Cr₂S₃, in space group R-3, lies 19 meV per atom above the crystal.", "The magnetic order is undecided, since the lowest states are too close to rank with confidence.", "Its electrons could fill whole bands, but these overlap the next by at least 0.80 eV."]}, "run_times": {"relaxation_and_ground_state": ["The learned potential PET-OMat, first guess at the structure, which DFT may not use (10 atoms): 8 s on 4 vCPUs (Intel Xeon).", "r²SCAN single point (10 atoms, 63 k-points, spin-polarised): 9 s on 4 vCPUs (Intel Xeon).", "r²SCAN single point, 23 runs (spin-polarised): from 6 s (20 atoms, 96 k-points, light settings) to 57 s (20 atoms, 256 k-points) on 16 vCPUs, summing to 6.2 min.", "r²SCAN relaxation, 6 runs (spin-polarised): from 25 s (20 atoms, 108 k-points, 5 steps) to 1.8 min (40 atoms, 54 k-points, 8 steps) on 16 vCPUs (Intel Xeon), summing to 5.4 min.", "r²SCAN single point with band energies, 3 runs (10 atoms, 8×8×8 k-mesh, spin-polarised): from 17 s (bands at 20 k-points) to 65 s (bands at 366 k-points) on 16 vCPUs (Intel Xeon), summing to 1.8 min.", "Together these used 3.6 vCPU-hours."]}}